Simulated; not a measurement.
{"formula": "C29H32N4O4", "space_group": "I-4", "property": "Bader charges", "method": {"name": "r²SCAN+rVV10, with Bader's analysis of the density", "program": "our DFT code", "known_error": "In our tests on over 100 crystals, our DFT code's and VASP's mean charges of an element differed by 0.01 e in the median, and by about 0.3 e at most, in perchlorates, where our DFT code's match a calculation with all the electrons."}, "notes": ["Sites are numbered by element in the order of the structure's list, and are given only where an element's atoms differ by 0.05 e or more.", "A Bader charge is not an oxidation state: in a salt it's usually smaller, and in an alloy it also counts how the atoms share the space.", "Our own script averages the atoms' charges, and gives any maximum of the density on a bond between two like atoms of a non-metal or metalloid to those atoms.", "The remaining notes are on the crystal's structure and ground state.", "In a crystal of molecules, the gap in r²SCAN+rVV10 was typically 35 to 45% narrower than by G₀W₀ in our tests."], "values": {"mean_charges_e": {"C": 0.17, "H": 0.14, "O": -1.17, "N": -1.24}, "charges_of_unlike_sites_e": {"C1": 0.09, "C2": 0.49, "C3": -0.04, "C4": -0.04, "C5": 0.49, "C6": 0.42, "C7": -0.04, "C8": -0.04, "H1": 0.03, "H2": 0.06, "H3": 0.44, "H4": 0.02, "H5": 0.05, "H6": 0.08, "H7": 0.42, "H8": 0.05}, "mean_basin_volumes_Å3": {"C": 10.0, "H": 6.0, "O": 14.4, "N": 16.8}}, "structure": {"cell": {"a": 12.533, "c": 8.123}, "sites": [["C", "2a", 0, 0, 0], ["C", "8g", -0.0023, 0.1012, 0.1045], ["C", "8g", 0.0539, 0.7242, 0.312], ["C", "8g", 0.0684, 0.649, 0.4364], ["C", "8g", 0.0994, 0.825, 0.3278], ["C", "8g", 0.1288, 0.6714, 0.577], ["C", "8g", 0.1601, 0.8484, 0.467], ["C", "8g", 0.1756, 0.7728, 0.5889], ["H", "8g", -0.0103, 0.1704, 0.0228], ["H", "8g", -0.005, 0.2963, 0.2067], ["H", "8g", 0.0211, 0.3751, 0.8175], ["H", "8g", 0.0301, 0.5719, 0.4249], ["H", "8g", 0.0719, 0.1086, 0.1747], ["H", "8g", 0.072, 0.1928, 0.5197], ["H", "8g", 0.1111, 0.2995, 0.7197], ["H", "8g", 0.2229, 0.7927, 0.6966], ["O", "8g", 0.0901, 0.9053, 0.2149], ["N", "8g", 0.0998, 0.3639, 0.7926]], "relaxed_in": "r²SCAN+rVV10", "starting_structure": "a measured one from the Crystallography Open Database"}, "ground_state": {"method": "r²SCAN+rVV10", "program": "our DFT code", "energy_above_hull_meV_per_atom": 192, "magnetic_order": "none"}, "notes_on_the_results": {"notes": ["The basins leave out 5% of the cell, where the density is under 0.001 electrons per bohr³."]}, "run_times": {"this_property": ["Our DFT code, r²SCAN+rVV10 single point with Bader charges (69 atoms, 81 k-points): 77 s on 16 vCPUs (Intel Xeon)."]}}